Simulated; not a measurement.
{"formula": "ZnSnO3", "space_group": "R3c", "property": "point defect", "of": {"defect": "Li on Zn's site"}, "method": {"name": "HSE06 supercell at one k-point, with the atoms held where r²SCAN left them after a search in PBEsol, and corrected for its size", "program": "VASP 6.6.1, with our DFT code for the band gap and the permittivities, and pydefect 0.10.1 for the correction", "known_error": "Only two deep acceptors' levels were checked, which were 0.06 and 0.13 eV deeper than measured; it binds localised holes less deeply than our study in r²SCAN, by up to 2 eV in the widest gaps."}, "notes": ["Charges from +1 to −1 were calculated, in a supercell of 80 atoms whose images lie 10.5 Å apart. There, at one mean-value k-point, away from Γ, VASP relaxed seven defect structures with PBEsol, and then, with r²SCAN, the best at each charge that the defect held. A relaxation stops, often at its first step in the second functional, once it is predicted to gain under 4 meV more in the first or 8 meV in the second, and that gain is counted. One that runs out of steps may have up to 50 meV left. The size correction (after Kumagai and Oba) uses a static permittivity of 13 to 22 by axis.", "VASP then ran HSE06 on three of the defect's structures and on the perfect cell, with the atoms held. Those are the states that were stable in r²SCAN or might become so, and the hybrid hasn't tested any other charge. The valence-band top is the perfect cell's highest level, moved by r²SCAN's step from its k-point to the true top, and the gap of 3.1 eV is HSE06's by our DFT code. These values leave out spin–orbit coupling, which hardly changes the ground state's gap.", "This Li has no valence electron left to give once the defect's charge is −1, so at +1 the further holes are on the host's atoms, some of which may have formed a new bond. Only the nearest neighbours are listed, so longer bonds may be left out.", "The remaining notes are on the crystal's structure and ground state.", "The gap of an oxide of Zn, Cd, In or tetravalent Sn in r²SCAN is often half the real one."], "caution": "Some of these results are doubtful; see the notes after them.", "values": {"host_band_gap_eV": 3.14, "stable_charges": [1, -1], "transition_levels": [{"charges": "+1/-1", "above_valence_band_eV": 0.74, "below_conduction_band_eV": 2.4}]}, "structure": {"cell": {"a": 5.27, "c": 14.02}, "sites": [["Zn", "6a", 0, 0, 0], ["Sn", "6a", 0, 0, 0.2179], ["O", "18b", 0.0358, 0.3569, 0.2876]], "relaxed_in": "r²SCAN", "starting_structure": "a calculated one from the Materials Project"}, "ground_state": {"method": "r²SCAN", "program": "our DFT code", "energy_above_hull_meV_per_atom": 32, "magnetic_order": "none"}, "notes_on_the_results": {"notes": ["As the Fermi level rises through the gap, the defect's charge goes from +1 to −1. (+1/−1) lies 0.74 eV above the valence-band top and 2.40 eV below the conduction-band bottom. It takes more than one electron at once (negative U), and there the charge 0 lies 0.13 eV higher.", "Counting from the valence-band top, the study from r²SCAN's energies, in the same gap, has (+1/0) unsettled at 0.66 eV; (0/−1) at 0.79 eV. That study's energy at a charge of 0 isn't plain r²SCAN's, whose self-interaction tends to spread a carrier. The trapped hole's energy is taken from its orbital, as calculated in the same structure without that carrier.", "At a charge of −1, it has 6 O at 2.00 to 2.38 Å, where Zn had 6 O at 1.99 to 2.33 Å. At a charge of +1, it has 5 O at 1.91 to 2.25 Å, where Zn had 6 O at 1.99 to 2.33 Å (of which 1 O is now 2.64 Å away), and lies 0.3 Å off the site, and 2 O atoms have moved 0.7 to 0.9 Å off their sites.", "At a charge of +1, HSE06 leaves a force of 1.1 eV/Å, net of any in the perfect cell, on an atom, so that state might gain up to some tenths of an eV by relaxing. With self-interaction taken out, the study in r²SCAN traps a hole 0.79 eV from the valence-band top, at a charge of 0. Methods can differ by half an eV or more on such a carrier, even on one structure.", "HSE06 often makes so wide a gap too narrow, by a few tenths of an eV or, in the widest, by over 2 eV, so levels may lie further from one edge or both than is given, and one just inside the true gap may be missed.", "The remaining notes are on the crystal's structure and ground state.", "Only estimates put some other structures of this formula higher, so one may still be lower. They rest partly on a stored DFT result in VASP's r²SCAN+rVV10, shifted by a fit to the scale of our DFT code's r²SCAN, and partly on a structure that a learned potential relaxed, and DFT didn't."]}, "run_times": {"this_property": ["Our DFT code, r²SCAN single point (10 atoms, 108 k-points): 4 s on 4 vCPUs (AMD EPYC).", "Our DFT code, HSE06 single point (10 atoms, 108 k-points): 14 s on 16 vCPUs (Intel Xeon).", "Our DFT code, r²SCAN single point with band energies (10 atoms, 196 k-points, bands at 4 k-points): 5 s on 4 vCPUs (AMD EPYC).", "Our DFT code, r²SCAN DFPT Γ-point phonons, permittivity and Born charges with their ground state (10 atoms, 5×5×5 k-mesh, further k-points of its own for the field's response): 28 s on 16 vCPUs (AMD EPYC).", "pydefect, finite-size charge corrections, 15 runs: 2 to 3 s each on 4 vCPUs, summing to 32 s.", "Its runs, timed or not, include those on the perfect crystal, and the semilocal search for the defect's structures."]}}